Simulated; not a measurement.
{"layers_of": "HCOO", "formula": "CHO2", "series": "Only the coverage changes.", "face": "Rh(100)", "about": "Part of a network of reactions for the thermal atomic layer deposition of Rh on itself. The slab was cut from the crystal at rev-vdW-DF2's lattice (a = 3.811 Å), and is 7.6 Å thick, with its lowest 60% of atoms held. In rev-vdW-DF2 its surface energy is 14% above that of the lowest face that was tried, (111). In rev-vdW-DF2's tests of this slab with Cl, CO and an adatom, a finer k-mesh than the energies' moved an energy of adsorption by up to 0.01 eV (0.6%), a wider cell (where the site was the same) by 0.007 eV (0.4%), and more held layers by 0.02 eV (1.1%), where the percentages are of those energies' mean size.", "method": "Plane-wave PAW DFT in our DFT code. rev-vdW-DF2 made the structures and vibrations, from starts that learned potentials proposed, and r²SCAN+rVV10, optB88-vdW and RPBE are single points on those structures. optB88-vdW is close kin to rev-vdW-DF2, so their agreement shows little. RPBE has no dispersion, so it binds large fragments too weakly, to the slab and to each other. A star marks what is adsorbed. Energies are electronic, with no zero-point energy unless they say so. PET-MAD ran with D3 dispersion. The slab is Rh80, with its lowest 48 atoms held, in a cell of 1.16 nm² by 25 Å, with a dipole correction. Its k-mesh is 2×2 shifted for structures and 3×3 for energies, which are extrapolated from a Gaussian smearing of 0.2 eV. Each energy had a search for lower electronic states. rev-vdW-DF2's also tested for a magnet, and the other methods have spin only where it found one. Each layer is the lowest that was found with every copy whole and touching the slab, and with no atom of the slab over about 1.8 Å from its site. It has to repeat with the cell, so an order that doesn't fit is missed. Copies may not come within bonding distance, of about 1.25 single bonds, except by metal, Si or B atoms, or as bare P. Nothing here tests a layer against breaking up, or against a compound of the film.", "known_errors": ["Against 9 binding energies of H, O and small molecules on Ru, Rh and Ir, derived from measurements, the mean absolute error was 0.33 eV (29% of the mean size) in rev-vdW-DF2, 0.49 (43%) in r²SCAN+rVV10, 0.33 (29%) in optB88-vdW and 0.29 (25%) in RPBE. In rev-vdW-DF2, all of them were too strong. RPBE's error is mostly that of NH₃ and two alkanes, which it binds too weakly or not at all. In rev-vdW-DF2, 7 differences between them of over 0.2 eV (0.61 on average) were 25% off, and 100% had the right sign. So rev-vdW-DF2 missed our pass mark (0.2 eV and 25%, with differences under 50% off and 85% right in sign). Trends between faces are barely tested. No measured case had a halogen, a precursor or a large ligand, or was on Mo or a compound.", "Against the 7 densest layers seen in vacuum on Ru and Rh, the mean absolute error was 0.10 of a layer (17% of the mean size) in rev-vdW-DF2, 0.14 (23%) in r²SCAN+rVV10, 0.10 (17%) in optB88-vdW and 0.08 (14%) in RPBE. Ours end where one more molecule binds by under 30 kT, partly at assumed temperatures, and Cl's and Br's were 56% and 31% too dense in rev-vdW-DF2, though slow sticking may limit the measured ones. Against 2 measured falls of binding with coverage on Ru, the mean absolute error was 0.18 eV (41% of the mean size) in rev-vdW-DF2, 0.15 (34%) in r²SCAN+rVV10, 0.18 (40%) in optB88-vdW and 0.07 (16%) in RPBE. So rev-vdW-DF2 met our pass mark (20% in the layers, and 0.2 eV and 50% in the falls). No measured case was of a large ligand, or on Mo or a compound.", "For 42 random fragments and faces, a search twice as long from another seed differed by 0.010 eV a copy on average over 216 counts (4% of their mean change with coverage), and 0.24 at worst, where no atom of the slab had moved by over 0.8 Å. Where one had, it was 0.037 eV a copy on average over 69 counts (11% of their mean change with coverage), and 0.23 at worst.", "In 54 random cases with no spin in the narrower cells, VASP's r²SCAN+rVV10 gave the changes in a copy's mean energy with coverage within 0.011 eV of this program's on average (2.4% of their mean size), and 0.05 eV at worst."], "search": "At each count the learned potential PET-MAD began 48 to 96 relaxations, of ordered and random arrangements and of changes to the lowest. Another learned potential also ranked the lowest, with short anneals. DFT relaxed up to 4 of each count, and a lower one may exist.", "reaction": "2 H2O(g) + CH4(g) → HCOO* + 3.5 H2(g)", "how_to_read": "A further copy's energy is the mean for those added since the row before. Structures have z from the clean slab's highest atom, and leave out H. Distances between copies leave out H. Only the last listed copy vibrates, with everything else still, and it needn't be a typical one.", "clean_face_in_rev-vdW-DF2": {"sides_Å": [[10.78, 0.0], [0.0, 10.78]], "repeats_of_its_smallest_cell": 16, "work_function_eV": 5.37, "highest_atoms_Å": "Rh 1.35 1.35 -1.82; Rh 1.35 4.04 -1.82; Rh 1.35 6.74 -1.82; Rh 1.35 9.43 -1.82; Rh 4.04 1.35 -1.82; Rh 4.04 4.04 -1.82; Rh 4.04 6.74 -1.82; Rh 4.04 9.43 -1.82; Rh 6.74 1.35 -1.82; Rh 6.74 4.04 -1.82; Rh 6.74 6.74 -1.82; Rh 6.74 9.43 -1.82; Rh 9.43 1.35 -1.82; Rh 9.43 4.04 -1.82; Rh 9.43 6.74 -1.82; Rh 9.43 9.43 -1.82; Rh 0.00 0.00 0.00; Rh 0.00 2.70 0.00; Rh 0.00 5.39 0.00; Rh 0.00 8.09 0.00; Rh 2.70 0.00 0.00; Rh 2.70 2.70 0.00; Rh 2.70 5.39 0.00; Rh 2.70 8.09 0.00; Rh 5.39 0.00 0.00; Rh 5.39 2.70 0.00; Rh 5.39 5.39 0.00; Rh 5.39 8.09 0.00; Rh 8.09 0.00 0.00; Rh 8.09 2.69 0.00; Rh 8.08 5.39 0.00; Rh 8.09 8.09 0.00"}, "layers": [{"copies": 1, "per_nm²": 0.9, "each_further_copy_eV": {"rev-vdW-DF2": 1.02, "r²SCAN+rVV10": 1.09, "optB88-vdW": 0.87, "RPBE": 1.84, "range": "0.97 eV, 80% of their mean size (0.22 eV without RPBE)", "signs": "agree"}, "in_rev-vdW-DF2": {"copies_by_their_bonds": {"O to 1 Rh (×2)": 1}, "bonds_to_the_slab_Å": {"O–Rh": "2.08"}, "mean_bader_charge_e": -0.53, "work_function_eV": 5.12, "largest_move_of_a_slab_atom_Å": 0.09, "the_last_copy's_wavenumbers_cm-1": "56 89 117 303 315 339 733 959 1298 1319 1483 2946", "structure_Å": "O 2.91 5.40 2.15; C 4.04 5.40 2.70; O 5.18 5.40 2.15"}}, {"copies": 3, "per_nm²": 2.6, "each_further_copy_eV": {"rev-vdW-DF2": 0.98, "r²SCAN+rVV10": 1.04, "optB88-vdW": 0.82, "RPBE": 1.89, "range": "1.07 eV, 90% of their mean size (0.22 eV without RPBE)", "signs": "agree"}, "mean_of_all_copies_eV": {"rev-vdW-DF2": 1.0, "r²SCAN+rVV10": 1.06, "optB88-vdW": 0.84, "RPBE": 1.88}, "in_rev-vdW-DF2": {"copies_by_their_bonds": {"O to 1 Rh (×2)": 3}, "bonds_to_the_slab_Å": {"O–Rh": "2.07 to 2.09"}, "to_the_nearest_other_copy_Å": "2.99 to 3.12", "mean_bader_charge_e": -0.52, "work_function_eV": 4.73, "largest_move_of_a_slab_atom_Å": 0.08, "the_last_copy's_wavenumbers_cm-1": "65 120 124 302 309 334 736 956 1299 1321 1488 2940", "structure_Å": "O 10.64 8.33 2.13; C 10.75 9.46 2.69; O 10.91 10.59 2.13; O 10.56 5.21 2.11; C 9.43 5.39 2.67; O 8.31 5.56 2.11; O 7.94 0.19 2.13; C 8.10 1.32 2.69; O 8.22 2.45 2.13"}}, {"copies": 5, "per_nm²": 4.3, "each_further_copy_eV": {"rev-vdW-DF2": 0.96, "r²SCAN+rVV10": 1.02, "optB88-vdW": 0.79, "RPBE": 1.89, "range": "1.10 eV, 94% of their mean size (0.23 eV without RPBE)", "signs": "agree"}, "mean_of_all_copies_eV": {"rev-vdW-DF2": 0.98, "r²SCAN+rVV10": 1.04, "optB88-vdW": 0.82, "RPBE": 1.88}, "in_rev-vdW-DF2": {"copies_by_their_bonds": {"O to 1 Rh (×2)": 5}, "bonds_to_the_slab_Å": {"O–Rh": "2.08 to 2.09"}, "to_the_nearest_other_copy_Å": "3.03 to 3.08", "mean_bader_charge_e": -0.52, "work_function_eV": 4.41, "largest_move_of_a_slab_atom_Å": 0.07, "the_last_copy's_wavenumbers_cm-1": "81 124 131 304 308 333 736 954 1299 1320 1489 2936", "structure_Å": "O 7.95 7.84 2.11; C 8.11 6.71 2.66; O 8.26 5.59 2.11; O 10.59 10.86 2.13; C 9.45 10.92 2.68; O 8.32 10.97 2.12; O 2.91 5.22 2.12; C 4.04 5.41 2.67; O 5.16 5.59 2.11; O 5.39 2.44 2.13; C 5.32 1.30 2.67; O 5.24 0.17 2.11; O 2.49 8.23 2.12; C 1.37 8.02 2.67; O 0.25 7.84 2.11"}}, {"copies": 6, "per_nm²": 5.2, "each_further_copy_eV": {"rev-vdW-DF2": 0.94, "r²SCAN+rVV10": 0.98, "optB88-vdW": 0.75, "RPBE": 1.99, "range": "1.24 eV, 106% of their mean size (0.23 eV without RPBE)", "signs": "agree"}, "mean_of_all_copies_eV": {"rev-vdW-DF2": 0.98, "r²SCAN+rVV10": 1.03, "optB88-vdW": 0.81, "RPBE": 1.9}, "in_rev-vdW-DF2": {"copies_by_their_bonds": {"O to 1 Rh (×2)": 6}, "bonds_to_the_slab_Å": {"O–Rh": "2.07 to 2.09"}, "to_the_nearest_other_copy_Å": "2.97 to 3.09", "mean_bader_charge_e": -0.52, "work_function_eV": 4.29, "largest_move_of_a_slab_atom_Å": 0.06, "the_last_copy's_wavenumbers_cm-1": "78 123 126 310 319 342 735 954 1299 1317 1485 2942", "structure_Å": "O 5.18 10.55 2.11; C 5.29 9.42 2.67; O 5.42 8.29 2.13; O 8.37 7.83 2.10; C 8.13 6.72 2.66; O 7.87 5.61 2.10; O 10.81 5.19 2.13; C 10.68 4.06 2.67; O 10.58 2.93 2.11; O 10.59 10.60 2.10; C 9.46 10.75 2.66; O 8.33 10.91 2.11; O 2.48 7.87 2.10; C 2.74 6.76 2.66; O 2.98 5.65 2.10; O 5.20 2.88 2.10; C 4.07 2.73 2.66; O 2.94 2.57 2.11"}}, {"copies": 8, "per_nm²": 6.9, "each_further_copy_eV": {"rev-vdW-DF2": 1.11, "r²SCAN+rVV10": 1.16, "optB88-vdW": 0.95, "RPBE": 2.48, "range": "1.53 eV, 107% of their mean size (0.21 eV without RPBE)", "signs": "agree"}, "mean_of_all_copies_eV": {"rev-vdW-DF2": 1.01, "r²SCAN+rVV10": 1.06, "optB88-vdW": 0.84, "RPBE": 2.05}, "in_rev-vdW-DF2": {"copies_by_their_bonds": {"O to 1 Rh (×2)": 8}, "bonds_to_the_slab_Å": {"O–Rh": "2.07"}, "to_the_nearest_other_copy_Å": "2.83", "mean_bader_charge_e": -0.49, "work_function_eV": 4.01, "largest_move_of_a_slab_atom_Å": 0.03, "the_last_copy's_wavenumbers_cm-1": "129 145 178 316 317 339 742 952 1311 1320 1505 2929", "structure_Å": "O 2.48 2.75 2.09; C 1.35 2.70 2.64; O 0.22 2.65 2.09; O 2.91 10.73 2.09; C 4.05 10.78 2.64; O 5.18 10.83 2.09; O 5.61 8.04 2.09; C 6.74 8.09 2.64; O 7.87 8.14 2.09; O 8.30 5.34 2.09; C 9.44 5.39 2.64; O 10.57 5.44 2.09; O 5.44 5.17 2.09; C 5.39 4.04 2.64; O 5.34 2.91 2.09; O 0.05 10.56 2.08; C 0.00 9.43 2.64; O -0.05 8.30 2.09; O 2.65 5.60 2.09; C 2.70 6.74 2.64; O 2.75 7.87 2.09; O 8.14 2.48 2.08; C 8.09 1.35 2.64; O 8.04 0.21 2.09"}}, {"copies": 9, "per_nm²": 7.7, "each_further_copy_eV": {"rev-vdW-DF2": 3.55, "r²SCAN+rVV10": 3.82, "optB88-vdW": 3.36, "RPBE": 4.56, "range": "1.20 eV, 31% of their mean size (0.46 eV without RPBE)", "signs": "agree"}, "mean_of_all_copies_eV": {"rev-vdW-DF2": 1.29, "r²SCAN+rVV10": 1.37, "optB88-vdW": 1.12, "RPBE": 2.33}, "in_rev-vdW-DF2": {"copies_by_their_bonds": {"O to 1 Rh (×2)": 7, "O to 1 Rh": 2}, "bonds_to_the_slab_Å": {"O–Rh": "1.98 to 2.06"}, "to_the_nearest_other_copy_Å": "2.65 to 2.82", "mean_bader_charge_e": -0.46, "work_function_eV": 5.5, "largest_move_of_a_slab_atom_Å": 0.07, "the_last_copy_is_bonded": "O to 1 Rh (×2)", "the_last_copy's_wavenumbers_cm-1": "128 135 181 324 325 350 738 961 1305 1318 1486 2953", "structure_Å": "O 5.21 5.38 2.07; C 4.08 5.38 2.63; O 2.96 5.39 2.06; O 5.56 0.31 2.07; C 5.48 1.44 2.63; O 5.35 2.56 2.07; O 11.01 5.29 2.04; C 10.38 5.74 3.11; O 10.70 5.35 4.23; O 7.92 5.08 2.07; C 8.00 3.95 2.63; O 8.13 2.83 2.07; O 2.78 10.84 4.23; C 3.10 10.44 3.11; O 2.47 10.89 2.04; O 2.47 8.00 2.06; C 1.35 8.09 2.63; O 0.22 8.18 2.06; O 2.47 2.78 2.05; C 1.35 2.70 2.62; O 0.22 2.62 2.05; O 10.52 10.79 2.06; C 9.40 10.80 2.63; O 8.26 10.80 2.07; O 7.87 8.00 2.09; C 6.74 8.09 2.65; O 5.61 8.17 2.09"}}, {"copies": 10, "per_nm²": 8.6, "each_further_copy_eV": {"rev-vdW-DF2": 3.91, "r²SCAN+rVV10": 3.93, "optB88-vdW": 3.69, "RPBE": 5.27, "range": "1.58 eV, 38% of their mean size (0.24 eV without RPBE)", "signs": "agree"}, "mean_of_all_copies_eV": {"rev-vdW-DF2": 1.55, "r²SCAN+rVV10": 1.63, "optB88-vdW": 1.38, "RPBE": 2.62}, "in_rev-vdW-DF2": {"copies_by_their_bonds": {"O to 1 Rh (×2)": 6, "O to 2 Rh": 2, "O to 1 Rh": 2}, "bonds_to_the_slab_Å": {"O–Rh": "1.98 to 2.19"}, "to_the_nearest_other_copy_Å": "2.56 to 2.67", "mean_bader_charge_e": -0.46, "work_function_eV": 6.02, "largest_move_of_a_slab_atom_Å": 0.21, "the_last_copy_is_bonded": "O to 1 Rh (×2)", "the_last_copy's_wavenumbers_cm-1": "132 181 189 323 326 361 749 956 1319 1329 1493 2978", "structure_Å": "O 10.43 0.15 2.04; C 9.29 0.19 2.61; O 8.17 0.03 2.03; O 5.37 5.23 2.08; C 4.36 4.69 2.63; O 3.28 4.38 2.06; O 2.51 1.86 1.92; C 1.46 2.19 2.56; O 0.42 2.71 2.06; O 7.79 8.18 2.04; C 6.68 8.10 2.62; O 5.54 8.03 2.06; O 2.39 6.74 1.61; C 2.18 6.60 2.93; O 2.55 7.39 3.77; O 2.68 10.51 3.73; C 3.12 9.75 2.90; O 2.49 9.63 1.68; O 8.30 5.58 2.04; C 9.43 5.48 2.61; O 10.54 5.27 2.04; O 8.07 2.59 4.20; C 7.79 3.05 3.10; O 8.43 2.66 2.02; O 9.98 8.04 4.19; C 10.65 8.45 3.25; O 10.49 7.94 2.03; O 5.35 0.12 2.04; C 5.31 1.24 2.63; O 5.33 2.37 2.06"}}, {"copies": 12, "per_nm²": 10.3, "each_further_copy_eV": {"rev-vdW-DF2": 4.08, "r²SCAN+rVV10": 4.25, "optB88-vdW": 3.89, "RPBE": 5.41, "range": "1.52 eV, 34% of their mean size (0.36 eV without RPBE)", "signs": "agree"}, "mean_of_all_copies_eV": {"rev-vdW-DF2": 1.98, "r²SCAN+rVV10": 2.06, "optB88-vdW": 1.8, "RPBE": 3.08}, "in_rev-vdW-DF2": {"copies_by_their_bonds": {"O to 2 Rh": 4, "O to 1 Rh (×2)": 4, "O to 1 Rh": 4}, "bonds_to_the_slab_Å": {"O–Rh": "1.97 to 2.09"}, "to_the_nearest_other_copy_Å": "2.41 to 2.62", "mean_bader_charge_e": -0.43, "work_function_eV": 7.14, "largest_move_of_a_slab_atom_Å": 0.14, "the_last_copy_is_bonded": "O to 1 Rh", "the_last_copy's_wavenumbers_cm-1": "92 98 132 216 281 346 632 990 1070 1318 1611 2975", "structure_Å": "O -0.26 9.38 1.69; C 0.54 9.33 2.83; O 0.21 9.96 3.80; O 5.29 3.08 1.97; C 4.22 2.84 2.59; O 3.11 2.56 2.03; O 5.29 8.47 1.97; C 4.22 8.24 2.59; O 3.11 7.95 2.03; O 10.57 1.87 3.80; C 10.24 1.25 2.83; O 11.04 1.30 1.69; O 7.67 -0.13 2.03; C 6.56 0.15 2.59; O 5.49 0.38 1.96; O -0.26 3.99 1.69; C 0.54 3.94 2.83; O 0.21 4.57 3.80; O 2.81 5.21 2.02; C 2.84 5.66 3.27; O 3.64 5.25 4.09; O 10.57 7.26 3.80; C 10.24 6.64 2.83; O 11.04 6.69 1.69; O 7.97 2.51 2.02; C 7.95 2.96 3.27; O 7.14 2.55 4.09; O 7.97 7.90 2.02; C 7.95 8.35 3.27; O 7.14 7.95 4.09; O 7.67 5.26 2.03; C 6.56 5.54 2.59; O 5.49 5.77 1.97; O 3.64 10.64 4.08; C 2.83 11.05 3.27; O 2.81 10.60 2.02"}}, {"copies": 13, "per_nm²": 11.2, "each_further_copy_eV": {"rev-vdW-DF2": 5.6, "r²SCAN+rVV10": 5.47, "optB88-vdW": 5.45, "RPBE": 7.64, "range": "2.19 eV, 36% of their mean size (0.15 eV without RPBE)", "signs": "agree"}, "mean_of_all_copies_eV": {"rev-vdW-DF2": 2.25, "r²SCAN+rVV10": 2.33, "optB88-vdW": 2.08, "RPBE": 3.43}, "in_rev-vdW-DF2": {"copies_by_their_bonds": {"O to 2 Rh": 5, "O to 1 Rh": 4, "O to 1 Rh (×2)": 4}, "bonds_to_the_slab_Å": {"O–Rh": "1.99 to 2.17"}, "to_the_nearest_other_copy_Å": "2.28 to 2.58", "mean_bader_charge_e": -0.44, "work_function_eV": 6.93, "largest_move_of_a_slab_atom_Å": 0.27, "the_last_copy_is_bonded": "O to 2 Rh", "the_last_copy's_wavenumbers_cm-1": "131 180 237 266 353 483 698 936 1064 1320 1687 2992", "structure_Å": "O 1.29 7.99 3.58; C 1.07 6.99 2.95; O 0.89 6.95 1.59; O 2.16 -0.49 1.91; C 2.47 -0.33 3.19; O 3.57 -0.41 3.70; O 10.68 1.63 3.87; C 10.25 1.18 2.84; O 11.02 1.27 1.68; O 7.72 7.93 2.09; C 7.34 7.98 3.35; O 6.55 7.23 3.91; O 5.32 8.58 1.90; C 4.30 8.20 2.51; O 3.24 7.82 1.93; O 0.31 3.89 1.67; C 0.92 3.63 2.88; O 0.65 4.28 3.86; O 2.81 4.80 1.99; C 3.29 5.16 3.18; O 3.63 4.34 4.02; O 7.65 10.64 2.04; C 6.51 10.83 2.56; O 5.46 11.11 1.92; O 9.34 5.98 1.59; C 9.28 5.47 2.88; O 9.26 6.22 3.82; O 5.17 2.96 1.94; C 4.20 2.36 2.52; O 3.13 2.02 1.94; O 8.35 2.62 2.11; C 7.87 2.63 3.35; O 6.84 2.14 3.77; O 7.22 4.89 2.10; C 6.13 5.26 2.62; O 5.20 5.78 1.94; O 10.17 9.35 1.58; C 9.97 8.98 2.88; O 9.94 9.73 3.82"}}, {"copies": 14, "per_nm²": 12.0, "each_further_copy_eV": {"rev-vdW-DF2": 6.13, "r²SCAN+rVV10": 6.05, "optB88-vdW": 5.97, "RPBE": 7.86, "range": "1.89 eV, 29% of their mean size (0.16 eV without RPBE)", "signs": "agree"}, "mean_of_all_copies_eV": {"rev-vdW-DF2": 2.53, "r²SCAN+rVV10": 2.59, "optB88-vdW": 2.36, "RPBE": 3.75}, "in_rev-vdW-DF2": {"copies_by_their_bonds": {"O to 2 Rh": 8, "O to 1 Rh": 3, "O to 1 Rh (×2)": 2, "O to 3 Rh": 1}, "bonds_to_the_slab_Å": {"O–Rh": "1.99 to 2.29"}, "to_the_nearest_other_copy_Å": "2.21 to 2.57", "mean_bader_charge_e": -0.44, "work_function_eV": 7.24, "largest_move_of_a_slab_atom_Å": 0.26, "the_last_copy_is_bonded": "O to 2 Rh", "the_last_copy's_wavenumbers_cm-1": "163 212 227 253 366 503 693 981 1013 1292 1688 3131", "structure_Å": "O 0.33 9.55 3.50; C 1.14 9.93 2.68; O 1.07 9.75 1.34; O 6.05 9.69 3.78; C 6.45 9.91 2.66; O 5.81 9.46 1.56; O 1.62 1.81 1.92; C 1.75 2.09 3.20; O 2.25 3.08 3.71; O 10.25 2.84 3.82; C 9.69 3.38 2.91; O 9.50 2.70 1.66; O 7.30 7.27 3.85; C 8.09 8.05 3.37; O 8.29 8.33 2.09; O 6.79 1.93 1.64; C 6.89 2.04 3.00; O 7.55 2.87 3.58; O 10.60 6.81 1.55; C 10.38 6.93 2.90; O 10.07 6.04 3.65; O 1.79 7.16 4.09; C 2.60 7.88 3.55; O 2.75 8.11 2.25; O 4.01 11.37 1.55; C 3.91 10.73 2.76; O 3.75 11.34 3.79; O 6.11 4.59 1.93; C 7.11 5.06 2.54; O 8.10 5.56 1.93; O 0.62 4.41 1.84; C 1.53 4.97 2.52; O 2.54 5.51 1.98; O 5.01 6.78 1.57; C 4.98 6.99 2.92; O 4.70 6.15 3.74; O 4.89 2.86 3.65; C 4.26 3.54 2.90; O 4.05 3.21 1.53; O 8.73 0.29 3.69; C 9.51 0.46 2.79; O 9.31 0.04 1.52"}}], "denser_layers": "The search stopped once further copies bound over 3.5 eV more weakly than a lone one on PET-MAD. Beyond 12 in the cell further copies bind over 3.5 eV more weakly than a lone one in rev-vdW-DF2, so those rows are forced packings. A real layer may saturate well before that.", "whether_the_methods_agree_on_further_copies": {"margin_eV": 0.05, "on_each_member's_sign": {"agree": 10, "disagree": 0}, "on_each_pair's_order": {"agree": 39, "disagree": 3, "too_close_to_tell": 3}}, "run_times": ["a search for a fragment's layers with the learned potential PET-MAD (136 atoms): 6,413 s on 16 vCPUs (AMD EPYC).", "anneals by molecular dynamics, and relaxations with a learned potential, and not DFT, 10 runs (84 to 136 atoms): 124 to 178 s each on one shared H100.", "relaxations with a learned potential, and not DFT, 10 runs (84 to 136 atoms): 2 to 4 s each on one shared H100.", "rev-vdW-DF2 relaxation of a slab in our DFT code, 41 runs (80 to 136 atoms): 67 to 786 s each on 16 vCPUs (AMD EPYC, Intel Xeon).", "rev-vdW-DF2 single point on a slab in our DFT code, with a search for lower electronic states, 12 runs (80 to 136 atoms): 36 to 1,485 s each on 16 vCPUs (AMD EPYC, Intel Xeon).", "r²SCAN+rVV10 single point on a slab in our DFT code, with a search for lower electronic states, 11 runs (80 to 136 atoms): 157 to 816 s each on 16 vCPUs (AMD EPYC, Intel Xeon).", "optB88-vdW single point on a slab in our DFT code, with a search for lower electronic states, 11 runs (80 to 136 atoms): 63 to 165 s each on 16 vCPUs (AMD EPYC, Intel Xeon).", "RPBE single point on a slab in our DFT code, with a search for lower electronic states, 11 runs (80 to 136 atoms): 42 to 153 s each on 16 vCPUs (AMD EPYC, Intel Xeon).", "rev-vdW-DF2 force constants of an adsorbate by finite differences in our DFT code, 10 runs (84 to 136 atoms): 509 to 1,158 s each on 16 vCPUs (AMD EPYC, Intel Xeon)."]}